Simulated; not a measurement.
{"material": "amorphous Co₇₄Mo₁₃Sc₁₃", "nominal_atomic_percent": {"Co": 74.0, "Mo": 13.0, "Sc": 13.0}, "how_its_cells_were_made": "The learned potential PET-OMat-S 1.0 cooled 4 melts of about 100 atoms (starting temperature 1700 to 2000 K) at 13 to 16 K/ps, with its pressure corrected to DFT's, to 45% of their starting temperature, and then to 300 K in a few ps. VASP, in r²SCAN at one k-point, with collinear spin from a ferromagnetic start, then relaxed each glass's atoms and volume at 0 K. So fast a quench leaves more disorder than a real glass has, and the composition may really crystallise or unmix.", "cell": "Number 1 of 4. One cell's values scatter about the glass's.", "atoms_in_the_cell": {"Co": 73, "Mo": 13, "Sc": 13}, "structure": {"method": "A learned potential's quench, relaxed in r²SCAN by VASP.", "cubic_cell_side_angstrom": 10.86, "positions_angstrom": {"Co": [[3.66, 7.18, 3.01], [7.29, 6.22, 1.88], [1.7, 3.04, 7.26], [1.5, 2.08, 9.53], [2.26, 6.67, 5.04], [10.47, 3.21, 5.08], [10.05, 1.23, 10.1], [10.77, 7.33, 5.22], [5.97, 8.87, 3.13], [1.45, 10.43, 1.87], [0.99, 1.61, 0.98], [6.96, 6.92, 6.5], [10.73, 9.37, 8.37], [2.34, 9.34, 8.67], [7.05, 7.58, 10.57], [0.03, 3.41, 10.77], [3.26, 5.98, 0.72], [6.9, 5.29, 4.13], [8.59, 3.2, 10.14], [7.62, 0.53, 1.84], [6.91, 10.76, 8.41], [3.94, 9.86, 2.26], [8.93, 4.04, 3.42], [9.29, 2.24, 1.45], [5.08, 1.26, 9.49], [9.07, 0.41, 8.18], [2.0, 2.57, 3.29], [2.67, 0.24, 4.15], [1.32, 1.51, 5.62], [0.51, 0.59, 7.78], [9.26, 4.67, 1.12], [7.6, 0.86, 5.94], [6.36, 6.23, 8.7], [3.99, 8.95, 4.51], [1.03, 7.32, 7.36], [2.92, 5.11, 6.93], [2.48, 4.94, 2.84], [3.27, 1.18, 2.04], [8.08, 3.19, 5.86], [9.87, 1.08, 5.87], [9.86, 10.76, 1.18], [5.02, 5.32, 2.51], [0.3, 7.69, 9.8], [2.39, 7.06, 9.19], [5.37, 7.01, 4.71], [3.09, 0.39, 10.67], [4.66, 9.91, 8.41], [4.04, 5.03, 4.66], [5.25, 1.43, 0.92], [0.26, 3.74, 2.33], [7.56, 2.29, 8.04], [6.65, 8.52, 8.49], [1.91, 4.04, 5.12], [1.28, 6.94, 2.73], [3.76, 3.15, 8.35], [7.51, 1.19, 10.44], [4.7, 7.7, 9.81], [0.3, 5.26, 4.13], [0.42, 5.26, 6.64], [5.25, 7.61, 1.37], [9.26, 6.95, 0.2], [8.02, 4.68, 8.0], [9.96, 5.17, 9.49], [6.13, 3.12, 4.48], [1.92, 8.93, 3.47], [4.31, 3.07, 3.04], [3.86, 10.5, 6.13], [8.18, 1.87, 3.8], [7.73, 5.31, 10.38], [0.85, 10.42, 10.29], [5.58, 5.59, 0.27], [10.81, 8.52, 1.12], [8.15, 10.37, 3.95]], "Mo": [[10.28, 9.07, 3.46], [8.86, 9.51, 10.06], [0.78, 5.77, 0.63], [8.18, 8.8, 1.72], [5.46, 1.47, 6.97], [1.51, 4.76, 9.13], [8.98, 5.52, 5.6], [9.64, 6.6, 2.75], [4.13, 5.36, 9.17], [7.95, 7.67, 4.27], [3.71, 2.4, 5.54], [6.01, 3.55, 9.51], [2.98, 0.89, 8.01]], "Sc": [[9.08, 7.1, 8.18], [5.79, 9.91, 0.14], [2.59, 8.49, 0.53], [4.04, 7.57, 7.02], [5.68, 4.52, 6.66], [10.11, 3.03, 7.85], [6.23, 9.45, 5.96], [10.71, 1.03, 3.42], [1.45, 9.56, 6.0], [3.27, 3.34, 0.38], [9.16, 9.38, 6.31], [6.78, 3.39, 1.65], [5.57, 0.65, 3.67]]}}, "density": {"method": "The volume that VASP's r²SCAN gave after the learned potential's quench.", "known_error": "Against 31 measured amorphous metals it was 3% high on average, and its root-mean-square error in a change was 9%.", "g_per_cm3": 7.95}}